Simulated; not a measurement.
{"formula": "ZnBeSi2N4", "space_group": "I-4", "property": "point defect", "of": {"defect": "O on N's site"}, "method": {"name": "r²SCAN supercell at one k-point, searched from several starting structures in PBEsol, relaxed in VASP, given its energies by single points in our DFT code, corrected for its size, and set against HSE06's band edges", "program": "VASP 6.6.1 for the supercells' structures, with our DFT code for their energies, our DFT code for the band edges and the permittivity, and pydefect 0.10.1 for the correction", "known_error": "Twenty donors' levels were 0.15 eV from measured ones on average, but the seven deeper than 0.1 eV were 0.4 off and the worst 1.4; formation energies were 0.5 eV off for Schottky and Frenkel pairs, nearly all in halides, and a like calculation of neutral oxygen vacancies was 0.8 eV off. All those tests but the oxygen vacancies' had VASP's energies for the supercells, and not our DFT code's. The cells weren't relaxed again in our DFT code, which would usually change the energies only slightly."}, "notes": ["Charges from +1 to −1 were calculated, in a supercell of 96 atoms whose images lie 9.9 Å apart. There, at one mean-value k-point, away from Γ, VASP relaxed eleven defect structures with PBEsol, and then, with r²SCAN, the best at each charge that the defect held. A relaxation stops, often at its first step in the second functional, once it is predicted to gain under 4 meV more in the first or 8 meV in the second, and that gain is counted. One that runs out of steps may have up to 50 meV left. The size correction (after Kumagai and Oba) uses a static permittivity of 8.7 to 9.1 by axis.", "Aligned by the mean electrostatic potential, HSE06's valence-band top lies 0.75 eV below r²SCAN's, and its conduction-band bottom 0.01 eV below r²SCAN's, whose gap is 4.04 eV with the supercell's settings. Unless it is said below, a deep level stays put while those edges move, so its depth changes by that edge's shift.", "The remaining notes are on the crystal's structure and ground state.", "The gap in r²SCAN is typically 20 to 30% too narrow, by our tests."], "caution": "Some of these results are doubtful; see the notes after them.", "values": {"host_band_gap_eV": 4.79, "stable_charges": [1, -1], "further_charges_may_be_stable": true, "transition_levels": [{"charges": "+1/-1", "above_valence_band_eV": 4.69, "below_conduction_band_eV": 0.09}], "formation_energy_with_fermi_level_at_valence_band_top_eV": {"+1": -1.71, "-1": 7.68}, "formation_energy_with_fermi_level_in_mid_gap_eV": 0.69, "growth_for_these_energies": {"favours_the_defect": "most", "chemical_potentials_from_elements_at_0_K_eV": {"O": -4.23, "N": -1.31}, "in_equilibrium_with": ["the phases into which the crystal would decompose, in its place", "elemental Zn", "solid BeSiN₂ from the Materials Project", "solid ZnSiN₂ from the Materials Project", "solid BeO from the Materials Project", "solid Si₃N₄ from the Materials Project"]}}, "structure": {"cell": {"a": 4.24, "c": 8.256}, "sites": [["Zn", "2a", 0, 0, 0], ["Be", "2c", 0, 0.5, 0.25], ["Si", "2b", 0, 0, 0.5], ["Si", "2d", 0, 0.5, 0.75], ["N", "8g", 0.219, 0.2311, 0.6336]], "relaxed_in": "r²SCAN", "starting_structure": "a calculated one from the Open Quantum Materials Database"}, "ground_state": {"method": "r²SCAN", "program": "our DFT code", "energy_above_hull_meV_per_atom": 51, "magnetic_order": "none"}, "notes_on_the_results": {"notes": ["The formation energies and levels are from single points in our DFT code with r²SCAN, at the same k-point, on the structures that VASP relaxed: the perfect cell's and the defect's at charges of +1, 0 and −1. The elements' energies are our DFT code's too, as the chemical potentials are. The structures, the spins and the orbitals that decide which states count are VASP's. So are r²SCAN's own gap and band edges above.", "The level (+1/−1) takes more than one electron at once, but there the charge 0 lies 0.02 eV higher by a hydrogen-like estimate, so near that a negative U isn't shown.", "At a charge of +1, it has 2 Si at 1.75 Å and 1 Zn at 2.09 Å, where N had 2 Si at 1.75 Å, 1 Be at 1.82 Å and 1 Zn at 1.98 Å (of which 1 Be is now 2.24 Å away). At a charge of −1, it has 1 Be at 1.54 Å, 1 Si at 1.71 Å and 1 Zn at 1.96 Å, where N had 2 Si at 1.75 Å, 1 Be at 1.82 Å and 1 Zn at 1.98 Å (of which 1 Si is now 2.47 Å away), and lies 0.7 Å off the site.", "These energies put the crystal 51 meV per atom above its competing phases of other formulas, so it is taken as level with them, which narrows the chemical potentials' range or fixes them.", "N₂ and O₂ are taken as no richer than at 1000 K and 1 bar, and all else is at 0 K. With the Fermi level less than 1.71 eV above the valence-band top its energy is below zero, so it would form until it had pushed the Fermi level back. No growth is in equilibrium with so unstable a crystal. Its own atoms' chemical potentials are on average 0.05 eV higher than those that are used, and one element's may be many times that, which would shift the formation energies, but not the levels.", "The level (+1/−1) lies so near the conduction-band bottom that the charge −1 may not be stable. Only the nearest neighbours are listed, so longer bonds may be left out. HSE06 often makes so wide a gap too narrow, by a few tenths of an eV or, in the widest, by over 2 eV, so levels may lie further from one edge or both than is given, and one just inside the true gap may be missed. The edges' error also passes into the formation energies of charged states, and of those with a shallow or localised carrier."]}, "run_times": {"this_property": ["Our DFT code, r²SCAN single point, 5 runs: from 6 s (8 atoms, 128 k-points) to 66 s (96 atoms, 1 k-point, spin-polarised) on 4 vCPUs (Intel Xeon), summing to 3.6 min.", "Our DFT code, HSE06 single point with band energies (8 atoms, 75 k-points, bands at 3 k-points): 19 s on 16 vCPUs (AMD EPYC).", "Our DFT code, r²SCAN single point with band energies (8 atoms, 245 k-points, bands at 4 k-points): 7 s on 4 vCPUs (AMD EPYC).", "Our DFT code, r²SCAN DFPT Γ-point phonons, permittivity and Born charges with their ground state (8 atoms, 128 k-points, further k-points of its own for the field's response): 12 s on 16 vCPUs (AMD EPYC).", "pydefect, finite-size charge corrections, 10 runs: 2 to 3 s each on 4 vCPUs, summing to 23 s.", "Its runs, timed or not, include those on the perfect crystal, and any on an element, but not those behind its hull of competing phases."]}}